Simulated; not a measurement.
{"formula": "SrSnSe2", "space_group": "Pmn2_1", "property": "band gap", "method": {"name": "HSE06, without phonons or spin–orbit coupling, but for the values that name the coupling", "program": "dft", "known_error": "In our tests on 27 semiconductors to which it gave under 1 eV, HSE06 missed the measured gap by 0.2 eV on average."}, "notes": ["HSE06's band edges were sought on its k-mesh, at points where the ground state's bands lie at or near their edges, and where its own levels pointed to a narrower gap. So a place that symmetry doesn't fix is usually taken from those bands, and is only rough.", "The change that spin–orbit coupling makes to the gap is from HSE06 made self-consistent with it.", "In our tests on 16 gaps under 4 eV, HSE06 with the coupling was 0.2 eV narrower than measured on average, and it can be 1 eV narrower in an ionic crystal.", "Coordinates of k are in the reciprocal axes of the conventional cell."], "caution": "The crystal's structure or ground state is in some doubt; see the notes after the results.", "values": {"band_gap_eV": 0.97, "gap_type": "indirect, but nearly direct", "valence_top_at": "near k = (0, 0.46, 0.46)", "conduction_bottom_at": "near k = (0, 0, 0.45)", "least_direct_gap_eV": 1.0, "least_direct_gap_at": "near k = (0, 0.39, 0.46)", "band_gap_with_spin_orbit_eV": 0.9, "gap_type_with_spin_orbit": "indirect", "least_direct_gap_with_spin_orbit_eV": 0.93}, "structure": {"cell": {"a": 4.314, "b": 12.328, "c": 4.385}, "sites": [["Sr", "2a", 0, 0.1289, 0], ["Sn", "2a", 0, 0.6232, 0.0005], ["Se", "2a", 0, 0.3801, 0.9292], ["Se", "2a", 0, 0.8733, 0.0017]], "relaxed_in": "r²SCAN+rVV10", "starting_structure": "a calculated one from the Open Quantum Materials Database"}, "ground_state": {"method": "r²SCAN+rVV10", "program": "dft", "energy_above_hull_meV_per_atom": 42, "band_gap_eV": 0.78, "band_gap_with_spin_orbit_eV": 0.71, "magnetic_order": "none"}, "notes_on_the_results": {"notes": ["At their nearest, the two edges' k-points lie 0.24 Å⁻¹ apart.", "The remaining notes are on the crystal's structure and ground state.", "Another structure of this formula, one from Alexandria in space group Cm, lies 23 meV per atom below the crystal."]}, "run_times": {"this_property": ["HSE06 single point with band energies (8 atoms, 72 k-points, bands at 5 k-points): 29 s on 16 vCPUs (Intel Xeon).", "HSE06 single point with band energies (8 atoms, 18 k-points, bands at 5 k-points): 62 s on 16 vCPUs (Intel Xeon).", "HSE06+SOC single point with band energies (8 atoms, 18 k-points, bands at 5 k-points): 3.8 min on 16 vCPUs (Intel Xeon).", "Together these used 84 vCPU-minutes."]}}